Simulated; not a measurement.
{"material": "TaN on GaAs(110)", "family": "semiconductors under one contact", "design": {"semiconductor": "GaAs", "face": "(110)", "contact": "TaN"}, "name": "TaN on GaAs(110)", "semiconductor": "GaAs", "semiconductor_face": "(110)", "contact": "TaN", "contact_structure": "rock salt", "contact_space_group": "Fm-3m", "spin": "none, so any magnetic order is left out", "terminating_element": null, "segregated_element": null, "method": "Periodic cells of alternating semiconductor and contact, each with two interfaces and its own orientation of the contact, which takes the strain. The learned potential PET-MAD chose each cell's endings and arrangement. Our DFT code then relaxed all but the semiconductor's middle in r²SCAN (PAW, 480 eV). A barrier joins r²SCAN's Fermi level to the bulk's HSE06 band edges through the electrostatic potential in that middle, with spin–orbit coupling in the valence edge. It and the interface energy are means of the cell's two interfaces. The interface energy is against the bulk semiconductor and a bulk supercell of the strained contact that is free to distort, at the chemical potentials given, which are in the middle of any range that is left free, and against the pure element for any added atoms. That supercell has the area in which the cell was searched, and is at least 8 Å thick. The interface energy with no reservoir has each cell at the potentials that favour it least, of those that the two crystals allow. A relaxation has settled once its forces are under 0.12 eV/Å and the next step promises under 0.03 eV, or once they are under 0.35 eV/Å and two steps have gained under 0.03 eV.", "check_against_measurements": {"summary": "The calculated electron barriers were compared with 84 published values, for cleanly laid metals and a few silicides on 16 semiconductors, and their difference between two semiconductors under one contact was 0.42 eV off (root mean square), or 0.38 eV without two partly finished cases. Diamond, SiC, GaN and ZnO were then set aside, as their barriers had been 0.6 to 1.2 eV off in separate checks of changing the contact, and on the other eleven it was 0.30 eV off, against 0.58 eV for predicting none, with barriers that were 0.16 eV too low on average, and nearly 0.4 eV on ZnS, ZnTe and CdTe. The difference between two contacts on one III–V crystal was worse than predicting none, and so was that between two nitrides or other such compounds on Si or Ge. On Ge, counting a later comparison, six of the seven contacts that were calculated under 0.35 eV measure 0.49 to 0.60. The ordered alloys, InAs, GaSb, AlSb, AlP, BP, BAs, BeTe, CdSe, the polar faces of CdS, compound contacts on any of these but Si and Ge, hole barriers, interface energies and the effect of changing the face are unchecked.", "properties": {"electron barrier": {"bar": "missed, with an error in a change of 0.42 eV, against a bar of 0.40 and 1.50 for predicting no change, once two partly finished cases are counted", "least_change_taken_as_resolved": "0.45 eV"}}, "failed": {"a barrier's change between two contacts on one III–V crystal": "an error in a change of 0.22 eV, against a bar of 0.40 and 0.17 for predicting no change", "a barrier's change between two nitrides or other such compounds on Si or Ge": "an error in a change of 0.36 eV, against a bar of 0.40 and 0.26 for predicting no change"}}, "notes": ["arsenic's chemical potential is against its layers as r²SCAN relaxed them, which lie much further apart than in grey arsenic", "every interface is clean and at 0 K; the search lets the outer 3 to 4 Å of each crystal mix, which for a reactive metal can take up most or all of the contact, as that may be only 11 Å thick", "the search is short and can miss the lowest arrangement, and the barriers have no image lowering or band bending", "the k-mesh is shifted to leave out the zone's centre, so states at a band's very edge aren't sampled; a negative barrier means that the Fermi level lies in the band, and its size is rough", "VASP supplied the band edges' small steps from the k-mesh to the true extrema, and the spin–orbit shift"], "caution": "Some of these results are doubtful; see the notes after them.", "electron_barrier_eV": 0.76, "hole_barrier_eV": 0.47, "hse06_band_gap_eV": 1.23, "interface_energy_J_per_m2": 1.1, "interface_energy_with_no_reservoir_J_per_m2": 1.57, "values_are": "means over the cells", "cells_without_a_result": 0, "barrier_standard_error_eV": 0.11, "barrier_standard_error_is": "from these cells' scatter", "chemical_potentials_against_the_elements_eV": {"Ga": -0.45, "As": -0.45, "Ta": -0.96, "N": -0.96}, "cells": [{"contact_face": "(111)", "contact_strains_percent": [5.3, -3.3], "area_angstrom2": 68.2, "formula": "As42Ga42N48Ta40", "electron_barrier_eV": 1.01, "hole_barrier_eV": 0.21, "interface_energy_J_per_m2": 1.37, "k_mesh": [6, 2, 1], "largest_force_eV_per_angstrom": 0.327, "relaxation_settled": false, "thickest_mixed_layer_angstrom": 0.0, "contact_atoms": 88, "contact_atoms_over_3.6_angstrom_from_the_semiconductors": 84, "structure_from_the_learned_potential": {"lattice_angstrom": [[0.0, 5.671, 0.0], [-12.029, 0.0, 0.0], [0.677, 0.326, 45.898]], "species": ["N", "N", "N", "N", "N", "N", "N", "N", "Ta", "Ta", "Ta", "Ta", "Ta", "Ta", "Ta", "Ta", "N", "N", "N", "N", "N", "N", "N", "N", "As", "As", "As", "Ga", "Ga", "Ga", "Ga", "Ga", "Ga", "As", "As", "As", "As", "As", "As", "Ga", "Ga", "Ga", "Ga", "Ga", "Ga", "As", "As", "As", "Ga", "As", "Ga", "As", "Ga", "As", "Ga", "As", "Ga", "As", "Ga", "As", "Ga", "As", "Ga", "As", "Ga", "As", "Ga", "As", "Ga", "As", "Ga", "As", "Ga", "As", "Ga", "As", "Ga", "As", "Ga", "As", "Ga", "As", "Ga", "As", "Ga", "As", "Ga", "As", "Ga", "As", "As", "As", "As", "Ga", "Ga", "Ga", "Ga", "Ga", "Ga", "As", "As", "As", "Ga", "Ga", "Ga", "As", "As", "As", "N", "N", "N", "N", "N", "N", "N", "N", "Ta", "Ta", "Ta", "Ta", "Ta", "Ta", "Ta", "Ta", "N", "N", "N", "N", "N", "N", "N", "N", "Ta", "Ta", "Ta", "Ta", "Ta", "Ta", "Ta", "Ta", "N", "N", "N", "N", "N", "N", "N", "N", "Ta", "Ta", "Ta", "Ta", "Ta", "Ta", "Ta", "Ta", "N", "N", "N", "N", "N", "N", "N", "N", "Ta", "Ta", "Ta", "Ta", "Ta", "Ta", "Ta", "Ta"], "cartesian_positions_angstrom": [[-8.136, 4.469, -20.217], [-11.14, 4.456, -20.217], [-5.122, 4.454, -20.217], [-2.122, 4.462, -20.212], [-6.616, 1.438, -20.048], [-9.646, 1.438, -20.046], [-3.622, 1.447, -20.036], [-0.614, 1.445, -20.04], [-9.632, 4.758, -18.658], [-6.627, 4.755, -18.662], [-0.61, 4.747, -18.656], [-3.619, 4.747, -18.652], [-8.13, 1.894, -18.611], [-5.123, 1.887, -18.582], [-11.136, 1.888, -18.585], [-2.115, 1.885, -18.58], [-9.635, 3.071, -17.795], [-6.631, 3.071, -17.793], [-0.613, 3.065, -17.78], [-3.623, 3.064, -17.778], [-2.116, 0.172, -17.76], [-5.12, 0.175, -17.758], [-11.142, 0.178, -17.758], [-8.13, 0.19, -17.766], [-2.002, 1.582, -14.289], [-6.009, 1.587, -14.288], [-10.026, 1.587, -14.284], [-8.019, 0.4, -13.61], [-4.009, 0.397, -13.605], [0.0, 0.396, -13.605], [-1.998, 2.812, -12.132], [-6.009, 2.812, -12.13], [-10.017, 2.812, -12.128], [-8.013, 4.237, -12.018], [0.006, 4.235, -12.015], [-4.004, 4.236, -12.016], [-2.002, 1.433, -10.054], [-6.011, 1.433, -10.052], [-10.021, 1.433, -10.051], [0.003, 5.673, -10.006], [-8.016, 5.672, -10.006], [-4.006, 5.673, -10.006], [-2.003, 2.829, -8.036], [-6.013, 2.829, -8.036], [-10.022, 2.829, -8.035], [-8.017, 4.249, -8.009], [0.002, 4.249, -8.009], [-4.008, 4.248, -8.009], [0.0, 0.0, -6.015], [-2.005, 1.418, -6.015], [-8.019, 0.0, -6.015], [-10.024, 1.418, -6.015], [-4.01, 0.0, -6.015], [-6.015, 1.418, -6.015], [-10.024, 2.835, -4.01], [0.0, 4.253, -4.01], [-6.015, 2.835, -4.01], [-8.019, 4.253, -4.01], [-2.005, 2.835, -4.01], [-4.01, 4.253, -4.01], [-8.019, 0.0, -2.005], [-10.024, 1.418, -2.005], [-4.01, 0.0, -2.005], [-6.015, 1.418, -2.005], [0.0, 0.0, -2.005], [-2.005, 1.418, -2.005], [-6.015, 2.835, 0.0], [-8.019, 4.253, 0.0], [-2.005, 2.835, 0.0], [-4.01, 4.253, 0.0], [-10.024, 2.835, 0.0], [-12.029, 4.253, 0.0], [-4.01, 0.0, 2.005], [-6.015, 1.418, 2.005], [0.0, 0.0, 2.005], [-2.005, 1.418, 2.005], [-8.019, 0.0, 2.005], [-10.024, 1.418, 2.005], [-2.005, 2.835, 4.01], [-4.01, 4.253, 4.01], [-10.024, 2.835, 4.01], [-12.029, 4.253, 4.01], [-6.015, 2.835, 4.01], [-8.019, 4.253, 4.01], [0.0, 0.0, 6.015], [-2.005, 1.418, 6.015], [-8.019, 0.0, 6.015], [-10.024, 1.418, 6.015], [-4.01, 0.0, 6.015], [-6.015, 1.418, 6.015], [-12.031, 4.277, 8.038], [-4.013, 4.279, 8.041], [-8.02, 4.278, 8.041], [-2.008, 2.848, 8.006], [-10.025, 2.848, 8.005], [-6.016, 2.846, 8.007], [-0.006, 5.658, 10.115], [-8.026, 5.655, 10.12], [-4.016, 5.655, 10.12], [-2.012, 1.406, 10.012], [-10.03, 1.407, 10.011], [-6.021, 1.407, 10.015], [-2.018, 3.238, 11.599], [-6.026, 3.242, 11.599], [-10.034, 3.238, 11.599], [-0.011, 4.429, 12.268], [-8.033, 4.433, 12.279], [-4.02, 4.434, 12.279], [-5.947, 0.521, 15.857], [-10.454, 3.312, 15.883], [-8.956, 0.525, 15.863], [-2.938, 0.522, 15.864], [-1.439, 3.312, 15.882], [-7.448, 3.307, 15.892], [-11.961, 0.537, 15.855], [-4.444, 3.306, 15.894], [-11.961, 4.497, 16.672], [-8.952, 4.491, 16.699], [-2.941, 4.489, 16.704], [-5.946, 4.49, 16.699], [-10.458, 1.628, 16.756], [-1.439, 1.626, 16.752], [-7.449, 1.62, 16.756], [-4.446, 1.62, 16.761], [-1.422, 4.949, 18.135], [-10.472, 4.951, 18.137], [-7.448, 4.955, 18.142], [-4.45, 4.959, 18.147], [-11.967, 1.945, 18.307], [-8.956, 1.926, 18.306], [-2.938, 1.924, 18.307], [-5.953, 1.939, 18.313], [-11.968, 5.677, 19.521], [-10.448, 3.11, 19.421], [-2.935, 5.668, 19.518], [-1.455, 3.109, 19.425], [-5.956, 5.677, 19.524], [-4.434, 3.108, 19.42], [-8.958, 5.669, 19.517], [-7.468, 3.109, 19.425], [-10.459, 1.183, 20.638], [-8.962, 3.709, 20.864], [-1.444, 1.187, 20.652], [-11.963, 3.691, 20.838], [-4.441, 1.18, 20.637], [-2.95, 3.708, 20.865], [-7.462, 1.187, 20.651], [-5.948, 3.69, 20.839], [-1.429, 4.884, 21.874], [-11.957, 1.831, 22.108], [-4.46, 4.889, 21.879], [-2.953, 1.836, 22.114], [-7.444, 4.884, 21.874], [-5.941, 1.83, 22.107], [-10.476, 4.89, 21.878], [-8.969, 1.837, 22.114], [-11.971, 5.54, 23.356], [-10.468, 3.031, 23.145], [-2.939, 5.532, 23.34], [-1.438, 3.015, 23.129], [-5.954, 5.54, 23.358], [-4.455, 3.029, 23.146], [-8.956, 5.534, 23.341], [-7.452, 3.015, 23.127], [-2.937, 3.613, 24.558], [-1.443, 1.05, 24.472], [-5.963, 3.614, 24.563], [-4.439, 1.044, 24.467], [-8.95, 3.614, 24.558], [-7.457, 1.05, 24.469], [-11.975, 3.613, 24.563], [-10.461, 1.045, 24.467]]}, "structure_relaxed_in_r2scan": {"lattice_angstrom": [[0.0, 5.671, 0.0], [-12.029, 0.0, 0.0], [0.695, -0.025, 45.199]], "species": ["N", "N", "N", "N", "N", "N", "N", "N", "Ta", "Ta", "Ta", "Ta", "Ta", "Ta", "Ta", "Ta", "N", "N", "N", "N", "N", "N", "N", "N", "As", "As", "As", "Ga", "Ga", "Ga", "Ga", "Ga", "Ga", "As", "As", "As", "As", "As", "As", "Ga", "Ga", "Ga", "Ga", "Ga", "Ga", "As", "As", "As", "Ga", "As", "Ga", "As", "Ga", "As", "Ga", "As", "Ga", "As", "Ga", "As", "Ga", "As", "Ga", "As", "Ga", "As", "Ga", "As", "Ga", "As", "Ga", "As", "Ga", "As", "Ga", "As", "Ga", "As", "Ga", "As", "Ga", "As", "Ga", "As", "Ga", "As", "Ga", "As", "Ga", "As", "As", "As", "As", "Ga", "Ga", "Ga", "Ga", "Ga", "Ga", "As", "As", "As", "Ga", "Ga", "Ga", "As", "As", "As", "N", "N", "N", "N", "N", "N", "N", "N", "Ta", "Ta", "Ta", "Ta", "Ta", "Ta", "Ta", "Ta", "N", "N", "N", "N", "N", "N", "N", "N", "Ta", "Ta", "Ta", "Ta", "Ta", "Ta", "Ta", "Ta", "N", "N", "N", "N", "N", "N", "N", "N", "Ta", "Ta", "Ta", "Ta", "Ta", "Ta", "Ta", "Ta", "N", "N", "N", "N", "N", "N", "N", "N", "Ta", "Ta", "Ta", "Ta", "Ta", "Ta", "Ta", "Ta"], "cartesian_positions_angstrom": [[-8.15, 4.383, -19.912], [-11.158, 4.372, -19.914], [-5.147, 4.367, -19.922], [-2.126, 4.375, -19.908], [-6.58, 1.302, -19.719], [-9.701, 1.261, -19.702], [-3.662, 1.272, -19.691], [-0.601, 1.286, -19.696], [-9.637, 4.825, -18.408], [-6.646, 4.802, -18.413], [-0.636, 4.796, -18.402], [-3.634, 4.792, -18.413], [-8.146, 1.967, -18.45], [-5.141, 1.898, -18.28], [-11.151, 1.907, -18.296], [-2.136, 1.928, -18.385], [-9.663, 3.11, -17.579], [-6.635, 3.102, -17.565], [-0.623, 3.092, -17.556], [-3.645, 3.094, -17.554], [-2.134, 0.21, -17.522], [-5.138, 0.175, -17.472], [-11.162, 0.182, -17.473], [-8.137, 0.25, -17.547], [-2.005, 1.593, -14.273], [-6.0, 1.582, -14.261], [-10.032, 1.577, -14.253], [-8.014, 0.404, -13.596], [-3.999, 0.394, -13.593], [-0.009, 0.394, -13.595], [-2.004, 2.805, -12.117], [-6.014, 2.806, -12.112], [-10.02, 2.806, -12.107], [-8.017, 4.235, -12.018], [0.003, 4.227, -12.017], [-4.01, 4.228, -12.017], [-2.003, 1.429, -10.051], [-6.013, 1.424, -10.049], [-10.026, 1.421, -10.047], [-0.002, 5.667, -10.002], [-8.018, 5.67, -10.002], [-4.007, 5.67, -10.004], [-2.005, 2.825, -8.031], [-6.015, 2.824, -8.031], [-10.023, 2.824, -8.03], [-8.019, 4.244, -8.01], [0.002, 4.243, -8.009], [-4.011, 4.244, -8.011], [0.0, 0.0, -6.015], [-2.005, 1.418, -6.015], [-8.019, 0.0, -6.015], [-10.024, 1.418, -6.015], [-4.01, 0.0, -6.015], [-6.015, 1.418, -6.015], [-10.024, 2.835, -4.01], [0.0, 4.253, -4.01], [-6.015, 2.835, -4.01], [-8.019, 4.253, -4.01], [-2.005, 2.835, -4.01], [-4.01, 4.253, -4.01], [-8.019, 0.0, -2.005], [-10.024, 1.418, -2.005], [-4.01, 0.0, -2.005], [-6.015, 1.418, -2.005], [0.0, 0.0, -2.005], [-2.005, 1.418, -2.005], [-6.015, 2.835, 0.0], [-8.019, 4.253, 0.0], [-2.005, 2.835, 0.0], [-4.01, 4.253, 0.0], [-10.024, 2.835, 0.0], [-12.029, 4.253, 0.0], [-4.01, 0.0, 2.005], [-6.015, 1.418, 2.005], [0.0, 0.0, 2.005], [-2.005, 1.418, 2.005], [-8.019, 0.0, 2.005], [-10.024, 1.418, 2.005], [-2.005, 2.835, 4.01], [-4.01, 4.253, 4.01], [-10.024, 2.835, 4.01], [-12.029, 4.253, 4.01], [-6.015, 2.835, 4.01], [-8.019, 4.253, 4.01], [0.0, 0.0, 6.015], [-2.005, 1.418, 6.015], [-8.019, 0.0, 6.015], [-10.024, 1.418, 6.015], [-4.01, 0.0, 6.015], [-6.015, 1.418, 6.015], [-12.034, 4.272, 8.034], [-4.009, 4.274, 8.027], [-8.015, 4.266, 8.025], [-2.006, 2.842, 8.004], [-10.027, 2.847, 8.001], [-6.011, 2.842, 8.002], [0.004, 5.642, 10.108], [-8.022, 5.635, 10.089], [-4.009, 5.64, 10.093], [-2.002, 1.389, 10.006], [-10.021, 1.395, 10.002], [-6.019, 1.386, 10.0], [-2.02, 3.215, 11.595], [-6.005, 3.219, 11.58], [-10.015, 3.221, 11.586], [-0.004, 4.388, 12.243], [-8.009, 4.41, 12.233], [-4.012, 4.426, 12.242], [-5.956, 0.749, 15.328], [-10.472, 3.512, 15.404], [-8.969, 0.7, 15.399], [-2.955, 0.683, 15.419], [-1.441, 3.506, 15.409], [-7.446, 3.503, 15.432], [-11.974, 0.782, 15.314], [-4.475, 3.502, 15.43], [-11.977, 4.713, 16.092], [-8.963, 4.649, 16.296], [-2.953, 4.634, 16.329], [-5.957, 4.701, 16.153], [-10.46, 1.804, 16.254], [-1.464, 1.798, 16.256], [-7.469, 1.792, 16.268], [-4.451, 1.795, 16.267], [-1.374, 5.334, 17.549], [-10.531, 5.327, 17.545], [-7.426, 5.356, 17.56], [-4.523, 5.318, 17.583], [-11.973, 2.259, 17.758], [-8.971, 2.248, 17.751], [-2.95, 2.239, 17.759], [-5.952, 2.248, 17.776], [-11.978, 5.896, 19.005], [-10.459, 3.41, 18.922], [-2.945, 5.959, 18.961], [-1.454, 3.405, 18.933], [-5.982, 5.879, 19.022], [-4.419, 3.403, 18.935], [-8.98, 5.951, 18.972], [-7.461, 3.403, 18.93], [-10.476, 1.49, 19.984], [-8.97, 3.658, 20.462], [-1.437, 1.479, 19.989], [-11.962, 3.714, 20.424], [-4.466, 1.437, 20.016], [-2.954, 3.615, 20.492], [-7.462, 1.489, 19.988], [-5.939, 3.739, 20.414], [-1.436, 4.834, 21.524], [-11.97, 1.733, 21.527], [-4.421, 4.854, 21.514], [-2.944, 1.72, 21.541], [-7.459, 4.857, 21.511], [-5.981, 1.722, 21.539], [-10.462, 4.845, 21.517], [-8.972, 1.75, 21.527], [-11.964, 5.12, 23.057], [-10.479, 2.907, 22.606], [-2.94, 5.109, 23.066], [-1.427, 2.92, 22.596], [-5.936, 5.163, 23.032], [-4.465, 2.856, 22.635], [-8.962, 5.121, 23.056], [-7.443, 2.962, 22.569], [-2.942, 3.189, 24.125], [-1.43, 0.664, 24.076], [-5.983, 3.187, 24.122], [-4.422, 0.712, 24.045], [-8.958, 3.188, 24.113], [-7.452, 0.643, 24.089], [-11.965, 3.184, 24.126], [-10.46, 0.682, 24.056]]}}, {"contact_face": "(100)", "contact_strains_percent": [2.0, -3.9], "area_angstrom2": 113.7, "formula": "As65Ga65N72Ta69", "electron_barrier_eV": 0.67, "hole_barrier_eV": 0.56, "interface_energy_J_per_m2": 1.03, "k_mesh": [4, 2, 1], "largest_force_eV_per_angstrom": 0.146, "relaxation_settled": true, "thickest_mixed_layer_angstrom": 0.0, "contact_atoms": 141, "contact_atoms_over_3.6_angstrom_from_the_semiconductors": 96, "structure_from_the_learned_potential": {"lattice_angstrom": [[-8.019, 5.671, 0.0], [-4.01, -11.341, 0.0], [1.0, -3.565, 40.39]], "species": ["N", "N", "N", "N", "N", "N", "N", "N", "N", "N", "N", "N", "Ta", "Ta", "Ta", "Ta", "Ta", "Ta", "Ta", "Ta", "Ta", "Ta", "Ta", "Ta", "N", "Ta", "N", "Ta", "N", "Ta", "N", "N", "N", "Ta", "N", "Ta", "N", "Ta", "N", "Ta", "Ta", "Ta", "N", "N", "N", "Ta", "Ga", "Ga", "As", "As", "As", "Ga", "Ga", "As", "As", "Ga", "As", "As", "As", "Ga", "As", "Ga", "Ga", "Ga", "Ga", "As", "Ga", "Ga", "Ga", "Ga", "Ga", "As", "As", "As", "As", "As", "Ga", "As", "Ga", "As", "Ga", "As", "Ga", "As", "Ga", "As", "Ga", "As", "Ga", "As", "Ga", "As", "Ga", "As", "Ga", "As", "Ga", "As", "Ga", "As", "Ga", "As", "Ga", "As", "Ga", "As", "Ga", "As", "Ga", "As", "Ga", "As", "Ga", "As", "Ga", "As", "Ga", "As", "Ga", "As", "Ga", "As", "Ga", "As", "Ga", "As", "Ga", "As", "Ga", "As", "Ga", "As", "Ga", "As", "Ga", "As", "Ga", "As", "Ga", "As", "Ga", "As", "Ga", "As", "Ga", "As", "As", "As", "As", "As", "As", "Ga", "Ga", "Ga", "Ga", "Ga", "Ga", "Ga", "As", "As", "Ga", "As", "Ga", "Ga", "As", "As", "As", "Ga", "As", "As", "As", "Ga", "Ga", "Ga", "As", "Ga", "Ta", "Ta", "Ta", "Ta", "Ta", "N", "N", "Ta", "Ta", "N", "N", "N", "Ta", "Ta", "N", "N", "Ta", "N", "N", "N", "Ta", "N", "N", "Ta", "Ta", "Ta", "Ta", "Ta", "Ta", "Ta", "Ta", "Ta", "N", "Ta", "Ta", "Ta", "N", "N", "N", "N", "N", "N", "N", "N", "N", "N", "N", "N", "N", "N", "N", "N", "N", "N", "N", "N", "N", "N", "N", "Ta", "Ta", "Ta", "Ta", "Ta", "Ta", "Ta", "Ta", "Ta", "Ta", "Ta", "Ta", "N", "N", "N", "N", "N", "N", "N", "N", "N", "N", "N", "N", "Ta", "Ta", "Ta", "Ta", "Ta", "Ta", "Ta", "Ta", "Ta", "Ta", "Ta", "Ta"], "cartesian_positions_angstrom": [[-10.124, -3.287, -16.852], [-6.077, -1.392, -16.991], [-4.842, -7.955, -16.863], [-8.067, -7.05, -16.876], [-4.873, 1.552, -16.796], [-2.073, 0.512, -16.924], [-6.806, -4.157, -16.858], [-8.087, 2.385, -16.928], [-4.065, -5.173, -16.706], [-10.877, -6.029, -16.823], [-8.833, -0.371, -16.765], [-2.888, -2.258, -16.712], [-4.86, -3.17, -16.956], [-2.836, -6.953, -16.926], [-8.039, -2.361, -16.939], [-6.886, 0.598, -16.833], [-4.081, -0.444, -16.892], [-8.844, -5.037, -16.842], [-6.138, 3.317, -16.795], [-0.932, -1.317, -16.743], [-6.875, -8.883, -16.671], [-4.1, -9.951, -16.693], [-6.02, -6.161, -16.645], [-2.032, -4.237, -16.837], [-5.915, 3.527, -14.767], [-9.876, -3.278, -14.722], [-2.903, -7.055, -14.801], [-5.042, 1.506, -14.658], [-7.87, -2.279, -14.802], [-6.878, -4.176, -14.685], [-4.212, -0.462, -14.799], [-4.934, -3.204, -14.795], [-1.163, -1.361, -14.649], [-4.034, -5.312, -14.558], [-6.921, 0.424, -14.706], [-8.857, -0.301, -14.618], [-3.14, 2.429, -14.617], [-7.952, -6.87, -14.604], [-3.783, -9.865, -14.612], [-2.989, -2.248, -14.476], [-7.408, 5.065, -14.577], [-5.047, -8.012, -14.558], [-8.93, -5.056, -14.601], [-2.084, -4.32, -14.644], [-6.006, -6.08, -14.389], [-5.976, -1.41, -14.021], [-5.782, 2.478, -12.116], [-9.93, -2.766, -12.083], [-3.857, -6.793, -12.12], [-7.652, 4.21, -12.05], [-8.023, -1.084, -12.1], [-1.804, -2.662, -12.059], [-6.381, -3.254, -12.032], [-8.026, -7.111, -11.977], [-4.302, -1.67, -12.005], [-5.92, -8.317, -11.911], [-1.933, 1.332, -10.126], [-2.02, -4.186, -10.09], [-10.009, -4.164, -10.038], [-7.893, 5.635, -10.078], [-5.958, 1.394, -9.944], [-4.012, -0.049, -10.059], [-8.11, -5.704, -9.991], [-4.072, -5.59, -10.0], [-7.999, 0.104, -9.99], [-6.141, -4.281, -9.886], [-6.011, -8.563, -8.075], [-1.983, -2.837, -8.029], [-10.03, -2.818, -8.01], [-6.001, 2.84, -7.988], [-6.032, -2.768, -7.97], [-7.998, 4.259, -8.033], [-4.027, -7.083, -8.041], [-3.978, -1.426, -8.024], [-8.046, -1.381, -8.03], [-8.014, -7.121, -8.005], [-4.01, 0.0, -6.015], [-6.015, -4.253, -6.015], [-8.019, -5.671, -6.015], [-6.015, 1.418, -6.015], [-4.01, -11.341, -6.015], [-2.005, -4.253, -6.015], [-4.01, -5.671, -6.015], [-2.005, 1.418, -6.015], [-8.019, 0.0, -6.015], [-10.024, -4.253, -6.015], [-6.015, -8.506, -4.01], [-4.01, -1.418, -4.01], [-6.015, -2.835, -4.01], [-8.019, -7.088, -4.01], [-10.024, -2.835, -4.01], [-8.019, 4.253, -4.01], [-2.005, -2.835, -4.01], [-4.01, -7.088, -4.01], [-6.015, 2.835, -4.01], [-8.019, -1.418, -4.01], [-4.01, -5.671, -2.005], [-2.005, 1.418, -2.005], [-4.01, 0.0, -2.005], [-6.015, -4.253, -2.005], [-8.019, 0.0, -2.005], [-10.024, -4.253, -2.005], [0.0, 0.0, -2.005], [-2.005, -4.253, -2.005], [-8.019, -5.671, -2.005], [-6.015, 1.418, -2.005], [-2.005, -2.835, 0.0], [-4.01, -7.088, 0.0], [-6.015, -8.506, 0.0], [-4.01, -1.418, 0.0], [-6.015, 2.835, 0.0], [-8.019, -1.418, 0.0], [-10.024, -2.835, 0.0], [-8.019, 4.253, 0.0], [-6.015, -2.835, 0.0], [-8.019, -7.088, 0.0], [0.0, 0.0, 2.005], [-2.005, -4.253, 2.005], [-4.01, -5.671, 2.005], [-6.015, -9.924, 2.005], [-8.019, -5.671, 2.005], [-6.015, 1.418, 2.005], [-8.019, 0.0, 2.005], [-10.024, -4.253, 2.005], [-4.01, 0.0, 2.005], [-6.015, -4.253, 2.005], [-10.024, -2.835, 4.01], [-8.019, 4.253, 4.01], [-2.005, -2.835, 4.01], [-4.01, -7.088, 4.01], [-6.015, -2.835, 4.01], [-8.019, -7.088, 4.01], [-6.015, 2.835, 4.01], [-8.019, -1.418, 4.01], [-6.015, -8.506, 4.01], [-4.01, -1.418, 4.01], [-8.019, 0.0, 6.015], [-10.024, -4.253, 6.015], [0.0, 0.0, 6.015], [-2.005, -4.253, 6.015], [-4.01, 0.0, 6.015], [-6.015, -4.253, 6.015], [-8.019, -5.671, 6.015], [-6.015, 1.418, 6.015], [-4.01, -5.671, 6.015], [-2.005, 1.418, 6.015], [-4.018, -1.425, 7.98], [-8.048, -1.467, 7.993], [-8.002, 4.256, 8.028], [-4.011, -7.083, 8.035], [-7.997, -7.07, 8.065], [-2.008, -2.796, 7.98], [-5.991, -8.48, 7.988], [-5.998, 2.857, 8.024], [-6.019, -2.843, 8.026], [-10.049, -2.884, 8.051], [-3.983, 0.092, 9.875], [-8.081, 0.017, 9.908], [-2.098, -4.29, 9.916], [-6.046, 1.391, 9.977], [-4.103, -5.677, 10.055], [-1.966, 1.44, 9.966], [-8.046, 5.64, 10.054], [-7.96, -5.678, 10.108], [-6.019, -4.142, 10.103], [-9.995, -4.31, 10.11], [-3.859, -1.121, 11.962], [-9.948, -2.673, 11.922], [-7.911, -1.098, 12.104], [-8.246, 4.087, 12.023], [-3.999, -7.071, 12.078], [-2.096, -3.326, 12.103], [-5.785, -8.82, 12.132], [-5.915, -2.706, 12.145], [-7.418, -6.854, 12.212], [-6.002, 1.803, 12.36], [-1.973, -1.199, 13.993], [-4.032, 2.661, 14.089], [-7.832, 0.648, 14.136], [-4.896, -0.172, 14.15], [-7.02, 3.565, 14.273], [-4.991, -4.852, 14.592], [-9.897, -0.248, 14.665], [-9.288, -2.288, 14.585], [-7.329, -5.918, 14.687], [-7.892, -3.895, 14.712], [-3.068, 0.701, 14.758], [-3.139, -8.704, 14.763], [-3.981, -6.64, 14.699], [-2.871, -4.003, 14.687], [-3.88, -2.022, 14.804], [-9.092, -6.942, 14.802], [-5.14, -9.61, 14.793], [-0.238, -0.293, 14.794], [-6.1, -7.689, 14.819], [-8.853, 2.628, 14.835], [-5.827, -3.022, 14.794], [-6.761, -1.004, 14.847], [-5.992, 1.674, 14.899], [-10.075, -0.27, 16.896], [-8.135, -4.028, 16.888], [-4.86, -4.811, 16.832], [-8.089, 5.441, 16.815], [-10.914, -3.012, 16.908], [-8.977, -6.745, 16.941], [-4.044, -2.114, 16.966], [-2.913, 0.814, 16.921], [-6.878, -1.023, 16.919], [-6.919, 3.626, 16.983], [-6.143, -7.845, 16.94], [-6.042, 1.654, 17.009], [-8.869, 2.706, 16.96], [-8.86, -2.029, 16.732], [-4.104, 2.608, 16.887], [-2.811, -3.914, 16.806], [-10.137, -4.966, 16.862], [-8.069, 0.744, 16.976], [-6.878, -5.809, 16.831], [-4.876, -0.16, 16.982], [-4.874, -9.599, 17.026], [-2.047, -1.149, 17.056], [-4.144, -6.848, 16.855], [-6.122, -3.038, 16.973], [-7.854, 5.526, 19.092], [-9.153, -6.843, 19.228], [-5.84, -7.689, 19.141], [-9.166, 2.621, 19.098], [-5.836, 1.76, 19.217], [-3.156, 0.713, 19.138], [-9.868, -0.148, 19.196], [-7.178, -1.172, 19.091], [-3.842, -2.019, 19.226], [-11.135, -3.053, 19.246], [-7.868, -3.928, 19.18], [-5.152, -4.95, 19.025], [-7.901, 0.848, 19.201], [-5.121, -0.255, 19.17], [-1.88, -1.038, 19.245], [-9.104, -2.152, 18.97], [-5.895, -2.931, 19.149], [-3.091, -4.036, 19.002], [-9.91, -4.845, 19.062], [-7.115, -5.928, 19.016], [-3.879, -6.729, 19.009], [-7.103, 3.521, 19.221], [-3.876, 2.726, 19.118], [-5.092, -9.708, 19.238], [-6.86, 3.623, 21.462], [-4.142, 2.601, 21.337], [-4.844, -9.615, 21.511], [-8.152, 0.713, 21.409], [-4.843, -0.144, 21.384], [-2.118, -1.171, 21.481], [-8.886, -2.044, 21.195], [-6.142, -3.061, 21.333], [-2.837, -3.93, 21.195], [-10.144, -4.947, 21.245], [-6.842, -5.809, 21.189], [-4.117, -6.826, 21.188], [-6.906, -1.064, 21.256], [-4.082, -2.152, 21.418], [-8.915, 2.718, 21.267], [-8.093, -4.033, 21.406], [-4.871, -4.821, 21.243], [-10.091, -0.254, 21.428], [-8.889, -6.726, 21.404], [-6.077, -7.825, 21.327], [-10.913, -2.943, 21.463], [-6.111, 1.622, 21.356], [-2.872, 0.828, 21.307], [-8.087, 5.4, 21.284]]}, "structure_relaxed_in_r2scan": {"lattice_angstrom": [[-8.019, 5.671, 0.0], [-4.01, -11.341, 0.0], [1.123, -3.536, 40.404]], "species": ["N", "N", "N", "N", "N", "N", "N", "N", "N", "N", "N", "N", "Ta", "Ta", "Ta", "Ta", "Ta", "Ta", "Ta", "Ta", "Ta", "Ta", "Ta", "Ta", "N", "Ta", "N", "Ta", "N", "Ta", "N", "N", "N", "Ta", "N", "Ta", "N", "Ta", "N", "Ta", "Ta", "Ta", "N", "N", "N", "Ta", "Ga", "Ga", "As", "As", "As", "Ga", "Ga", "As", "As", "Ga", "As", "As", "As", "Ga", "As", "Ga", "Ga", "Ga", "Ga", "As", "Ga", "Ga", "Ga", "Ga", "Ga", "As", "As", "As", "As", "As", "Ga", "As", "Ga", "As", "Ga", "As", "Ga", "As", "Ga", "As", "Ga", "As", "Ga", "As", "Ga", "As", "Ga", "As", "Ga", "As", "Ga", "As", "Ga", "As", "Ga", "As", "Ga", "As", "Ga", "As", "Ga", "As", "Ga", "As", "Ga", "As", "Ga", "As", "Ga", "As", "Ga", "As", "Ga", "As", "Ga", "As", "Ga", "As", "Ga", "As", "Ga", "As", "Ga", "As", "Ga", "As", "Ga", "As", "Ga", "As", "Ga", "As", "Ga", "As", "Ga", "As", "Ga", "As", "Ga", "As", "As", "As", "As", "As", "As", "Ga", "Ga", "Ga", "Ga", "Ga", "Ga", "Ga", "As", "As", "Ga", "As", "Ga", "Ga", "As", "As", "As", "Ga", "As", "As", "As", "Ga", "Ga", "Ga", "As", "Ga", "Ta", "Ta", "Ta", "Ta", "Ta", "N", "N", "Ta", "Ta", "N", "N", "N", "Ta", "Ta", "N", "N", "Ta", "N", "N", "N", "Ta", "N", "N", "Ta", "Ta", "Ta", "Ta", "Ta", "Ta", "Ta", "Ta", "Ta", "N", "Ta", "Ta", "Ta", "N", "N", "N", "N", "N", "N", "N", "N", "N", "N", "N", "N", "N", "N", "N", "N", "N", "N", "N", "N", "N", "N", "N", "Ta", "Ta", "Ta", "Ta", "Ta", "Ta", "Ta", "Ta", "Ta", "Ta", "Ta", "Ta", "N", "N", "N", "N", "N", "N", "N", "N", "N", "N", "N", "N", "Ta", "Ta", "Ta", "Ta", "Ta", "Ta", "Ta", "Ta", "Ta", "Ta", "Ta", "Ta"], "cartesian_positions_angstrom": [[-10.121, -3.243, -16.938], [-6.012, -1.365, -17.003], [-4.785, -7.943, -16.88], [-7.947, -7.041, -16.864], [-4.778, 1.584, -16.802], [-2.018, 0.509, -16.993], [-6.757, -4.203, -16.904], [-8.039, 2.449, -16.986], [-3.994, -5.125, -16.699], [-10.848, -6.037, -16.904], [-8.756, -0.4, -16.85], [-2.869, -2.263, -16.721], [-4.836, -3.186, -17.003], [-2.811, -6.889, -16.941], [-7.986, -2.426, -16.928], [-6.835, 0.643, -16.876], [-4.044, -0.402, -16.952], [-8.816, -5.01, -16.814], [-6.094, 3.301, -16.78], [-0.916, -1.292, -16.63], [-6.786, -8.895, -16.587], [-4.078, -9.953, -16.745], [-5.911, -6.146, -16.582], [-1.965, -4.246, -16.866], [-5.855, 3.539, -14.77], [-9.809, -3.294, -14.78], [-2.802, -7.004, -14.828], [-5.009, 1.519, -14.657], [-7.831, -2.257, -14.807], [-6.845, -4.164, -14.671], [-4.211, -0.477, -14.862], [-4.899, -3.219, -14.78], [-1.164, -1.321, -14.582], [-4.064, -5.299, -14.572], [-6.837, 0.413, -14.775], [-8.842, -0.223, -14.729], [-3.087, 2.44, -14.539], [-7.888, -6.807, -14.593], [-3.74, -9.83, -14.672], [-2.923, -2.192, -14.501], [-7.349, 5.092, -14.597], [-5.025, -8.048, -14.663], [-8.944, -5.075, -14.559], [-2.025, -4.27, -14.655], [-5.968, -6.074, -14.302], [-5.914, -1.379, -14.05], [-5.79, 2.445, -12.153], [-9.91, -2.79, -12.149], [-3.932, -6.906, -12.129], [-7.695, 4.159, -12.075], [-8.044, -1.039, -12.131], [-1.846, -2.747, -12.055], [-6.406, -3.151, -12.024], [-8.077, -7.103, -11.934], [-4.312, -1.558, -12.027], [-5.99, -8.217, -11.69], [-1.932, 1.305, -10.086], [-2.017, -4.21, -10.067], [-10.018, -4.153, -10.066], [-7.873, 5.604, -10.111], [-5.972, 1.419, -9.942], [-4.037, -0.028, -10.019], [-8.1, -5.66, -9.975], [-4.063, -5.616, -10.005], [-7.986, 0.091, -9.994], [-6.108, -4.266, -9.919], [-6.01, -8.551, -8.054], [-1.986, -2.832, -8.023], [-10.03, -2.828, -8.022], [-5.998, 2.847, -7.982], [-6.034, -2.78, -7.978], [-7.997, 4.265, -8.039], [-4.025, -7.085, -8.033], [-3.987, -1.43, -8.014], [-8.045, -1.39, -8.026], [-8.013, -7.106, -8.003], [-4.01, 0.0, -6.015], [-6.015, -4.253, -6.015], [-8.019, -5.671, -6.015], [-6.015, 1.418, -6.015], [-4.01, -11.341, -6.015], [-2.005, -4.253, -6.015], [-4.01, -5.671, -6.015], [-2.005, 1.418, -6.015], [-8.019, 0.0, -6.015], [-10.024, -4.253, -6.015], [-6.015, -8.506, -4.01], [-4.01, -1.418, -4.01], [-6.015, -2.835, -4.01], [-8.019, -7.088, -4.01], [-10.024, -2.835, -4.01], [-8.019, 4.253, -4.01], [-2.005, -2.835, -4.01], [-4.01, -7.088, -4.01], [-6.015, 2.835, -4.01], [-8.019, -1.418, -4.01], [-4.01, -5.671, -2.005], [-2.005, 1.418, -2.005], [-4.01, 0.0, -2.005], [-6.015, -4.253, -2.005], [-8.019, 0.0, -2.005], [-10.024, -4.253, -2.005], [0.0, 0.0, -2.005], [-2.005, -4.253, -2.005], [-8.019, -5.671, -2.005], [-6.015, 1.418, -2.005], [-2.005, -2.835, 0.0], [-4.01, -7.088, 0.0], [-6.015, -8.506, 0.0], [-4.01, -1.418, 0.0], [-6.015, 2.835, 0.0], [-8.019, -1.418, 0.0], [-10.024, -2.835, 0.0], [-8.019, 4.253, 0.0], [-6.015, -2.835, 0.0], [-8.019, -7.088, 0.0], [0.0, 0.0, 2.005], [-2.005, -4.253, 2.005], [-4.01, -5.671, 2.005], [-6.015, -9.924, 2.005], [-8.019, -5.671, 2.005], [-6.015, 1.418, 2.005], [-8.019, 0.0, 2.005], [-10.024, -4.253, 2.005], [-4.01, 0.0, 2.005], [-6.015, -4.253, 2.005], [-10.024, -2.835, 4.01], [-8.019, 4.253, 4.01], [-2.005, -2.835, 4.01], [-4.01, -7.088, 4.01], [-6.015, -2.835, 4.01], [-8.019, -7.088, 4.01], [-6.015, 2.835, 4.01], [-8.019, -1.418, 4.01], [-6.015, -8.506, 4.01], [-4.01, -1.418, 4.01], [-8.019, 0.0, 6.015], [-10.024, -4.253, 6.015], [0.0, 0.0, 6.015], [-2.005, -4.253, 6.015], [-4.01, 0.0, 6.015], [-6.015, -4.253, 6.015], [-8.019, -5.671, 6.015], [-6.015, 1.418, 6.015], [-4.01, -5.671, 6.015], [-2.005, 1.418, 6.015], [-4.016, -1.422, 7.989], [-8.044, -1.452, 8.012], [-8.011, 4.249, 8.013], [-3.997, -7.069, 8.028], [-7.985, -7.085, 8.044], [-2.012, -2.803, 7.984], [-5.97, -8.477, 7.98], [-6.0, 2.86, 8.024], [-6.02, -2.85, 8.04], [-10.04, -2.867, 8.03], [-3.966, 0.129, 9.869], [-8.069, 0.016, 9.96], [-2.078, -4.282, 9.928], [-6.04, 1.404, 9.994], [-4.075, -5.676, 10.057], [-1.95, 1.476, 9.967], [-8.066, 5.635, 10.032], [-7.951, -5.713, 10.095], [-6.018, -4.156, 10.117], [-9.997, -4.359, 10.015], [-3.849, -1.076, 11.95], [-9.952, -2.958, 11.969], [-7.942, -1.067, 12.162], [-8.225, 4.105, 12.01], [-3.878, -7.105, 12.041], [-2.234, -3.183, 12.065], [-5.754, -8.746, 12.136], [-5.929, -2.664, 12.14], [-7.452, -6.894, 12.211], [-5.938, 1.78, 12.407], [-1.849, -1.142, 13.975], [-3.981, 2.675, 14.125], [-7.701, 0.648, 14.247], [-4.801, -0.101, 14.178], [-6.881, 3.559, 14.269], [-4.961, -4.86, 14.568], [-9.762, -0.256, 14.676], [-9.16, -2.352, 14.347], [-7.24, -5.91, 14.694], [-7.769, -3.86, 14.713], [-2.956, 0.725, 14.711], [-3.012, -8.608, 14.786], [-3.821, -6.56, 14.659], [-2.832, -3.99, 14.709], [-3.778, -1.979, 14.78], [-9.031, -6.908, 14.802], [-5.105, -9.587, 14.789], [-0.167, -0.291, 14.773], [-6.051, -7.647, 14.794], [-8.773, 2.674, 14.803], [-5.693, -3.029, 14.78], [-6.599, -0.99, 14.85], [-5.889, 1.713, 14.925], [-9.898, -0.228, 16.883], [-8.044, -3.976, 16.876], [-4.768, -4.757, 16.826], [-7.99, 5.555, 16.72], [-10.764, -2.977, 16.881], [-8.877, -6.676, 16.939], [-3.916, -2.131, 16.929], [-2.764, 0.861, 16.851], [-6.785, -0.988, 16.928], [-6.848, 3.691, 16.949], [-6.008, -7.856, 16.902], [-5.945, 1.709, 17.048], [-8.735, 2.71, 16.914], [-8.748, -1.994, 16.679], [-4.0, 2.65, 16.828], [-2.657, -3.893, 16.85], [-10.036, -4.916, 16.868], [-7.943, 0.778, 16.813], [-6.759, -5.773, 16.875], [-4.788, -0.148, 16.997], [-4.729, -9.546, 17.058], [-1.876, -1.102, 17.018], [-3.989, -6.798, 16.79], [-6.041, -2.981, 16.931], [-7.738, 5.506, 19.06], [-9.044, -6.83, 19.18], [-5.674, -7.642, 19.081], [-9.054, 2.691, 19.046], [-5.639, 1.76, 19.226], [-3.018, 0.789, 19.096], [-9.714, -0.121, 19.191], [-7.07, -1.097, 19.063], [-3.707, -2.022, 19.203], [-10.983, -2.995, 19.244], [-7.766, -3.888, 19.15], [-5.036, -4.887, 19.029], [-7.801, 0.923, 19.127], [-4.943, -0.258, 19.184], [-1.768, -0.963, 19.224], [-9.0, -2.131, 18.915], [-5.787, -2.846, 19.085], [-2.945, -4.038, 19.03], [-9.814, -4.848, 19.085], [-6.99, -5.896, 19.058], [-3.743, -6.652, 18.927], [-6.943, 3.49, 19.203], [-3.741, 2.808, 19.073], [-4.918, -9.66, 19.292], [-6.716, 3.644, 21.412], [-3.934, 2.663, 21.337], [-4.69, -9.611, 21.546], [-7.958, 0.796, 21.387], [-4.691, -0.117, 21.414], [-1.946, -1.104, 21.483], [-8.755, -2.017, 21.192], [-5.972, -3.015, 21.271], [-2.671, -3.913, 21.197], [-9.998, -4.897, 21.254], [-6.688, -5.78, 21.231], [-3.938, -6.76, 21.136], [-6.77, -1.016, 21.179], [-3.906, -2.123, 21.461], [-8.794, 2.788, 21.195], [-7.949, -4.004, 21.409], [-4.71, -4.775, 21.222], [-9.924, -0.231, 21.442], [-8.733, -6.671, 21.359], [-5.87, -7.794, 21.245], [-10.79, -2.889, 21.476], [-5.946, 1.65, 21.331], [-2.703, 0.88, 21.285], [-7.93, 5.42, 21.246]]}}, {"contact_face": "(111)", "contact_strains_percent": [2.6, -3.8], "area_angstrom2": 90.9, "formula": "As50Ga50N55Ta50", "electron_barrier_eV": 0.51, "hole_barrier_eV": 0.72, "interface_energy_J_per_m2": 1.02, "rough_electron_barriers_at_the_semiconductors_upper_and_lower_faces_from_the_field_in_its_middle_eV": [0.69, 0.32], "k_mesh": [4, 2, 1], "largest_force_eV_per_angstrom": 0.122, "relaxation_settled": true, "thickest_mixed_layer_angstrom": 0.0, "contact_atoms": 105, "contact_atoms_over_3.6_angstrom_from_the_semiconductors": 74, "structure_from_the_learned_potential": {"lattice_angstrom": [[8.019, 0.0, 0.0], [0.0, 11.341, 0.0], [-3.867, 0.889, 38.745]], "species": ["N", "N", "N", "N", "N", "N", "N", "N", "N", "N", "N", "Ta", "Ta", "Ta", "Ta", "Ta", "Ta", "Ta", "Ta", "Ta", "Ta", "Ta", "N", "N", "N", "N", "N", "N", "N", "N", "N", "N", "N", "Ta", "As", "Ga", "Ga", "As", "Ga", "As", "As", "As", "Ga", "Ga", "As", "Ga", "As", "Ga", "Ga", "Ga", "Ga", "As", "As", "As", "Ga", "As", "Ga", "As", "Ga", "As", "Ga", "As", "Ga", "As", "Ga", "As", "Ga", "As", "Ga", "As", "Ga", "As", "Ga", "As", "Ga", "As", "Ga", "As", "Ga", "As", "Ga", "As", "Ga", "As", "Ga", "As", "Ga", "As", "Ga", "As", "Ga", "As", "Ga", "As", "Ga", "As", "Ga", "As", "Ga", "As", "Ga", "As", "Ga", "As", "Ga", "As", "Ga", "As", "Ga", "As", "As", "As", "As", "As", "Ga", "Ga", "Ga", "Ga", "Ga", "Ga", "As", "Ga", "Ga", "As", "As", "As", "Ga", "As", "As", "As", "Ga", "Ga", "Ga", "As", "Ta", "Ta", "Ta", "Ta", "Ta", "N", "N", "N", "N", "N", "N", "N", "N", "N", "N", "N", "Ta", "Ta", "Ta", "Ta", "Ta", "Ta", "Ta", "Ta", "Ta", "Ta", "Ta", "N", "N", "N", "N", "N", "N", "N", "N", "N", "N", "N", "Ta", "Ta", "Ta", "Ta", "Ta", "Ta", "Ta", "Ta", "Ta", "Ta", "Ta", "N", "N", "N", "N", "N", "N", "N", "N", "N", "N", "N", "Ta", "Ta", "Ta", "Ta", "Ta", "Ta", "Ta", "Ta", "Ta", "Ta", "Ta"], "cartesian_positions_angstrom": [[5.377, 4.215, -15.839], [1.677, 11.469, -15.944], [5.942, 7.164, -15.972], [6.624, 10.315, -15.97], [0.98, 8.155, -15.786], [7.521, 2.226, -15.865], [4.465, 0.899, -15.917], [0.105, 5.081, -15.912], [3.099, 6.29, -15.797], [3.837, 9.183, -15.872], [2.282, 3.075, -15.935], [7.202, 8.567, -14.728], [2.081, 9.688, -14.702], [5.71, 2.352, -14.693], [3.546, 4.443, -14.668], [6.506, 5.586, -14.478], [7.946, 0.406, -14.651], [4.373, 7.386, -14.429], [2.905, 1.463, -14.449], [5.059, 10.685, -14.428], [1.45, 6.593, -14.325], [0.576, 3.481, -14.354], [3.282, 11.003, -13.647], [7.681, 6.898, -13.56], [1.092, 1.715, -13.624], [6.229, 0.624, -13.606], [1.804, 4.814, -13.56], [0.332, 10.006, -13.572], [5.486, 8.898, -13.481], [2.569, 7.983, -13.394], [6.894, 3.762, -13.35], [4.014, 2.732, -13.331], [4.717, 5.756, -13.28], [5.171, 4.017, -12.36], [0.196, 9.888, -11.708], [6.012, 8.828, -11.597], [2.253, 8.537, -11.55], [4.049, 10.013, -10.62], [3.868, 1.04, -10.426], [6.035, 2.047, -10.338], [1.789, 2.146, -10.326], [5.964, 6.937, -10.056], [4.097, 5.154, -10.148], [0.027, 0.469, -10.143], [2.172, 6.789, -9.938], [0.016, 5.859, -9.645], [4.04, 9.753, -8.133], [6.11, 8.436, -8.044], [1.972, 8.432, -8.038], [2.013, 2.823, -8.009], [5.956, 2.845, -8.014], [0.014, 10.025, -8.171], [3.992, 4.227, -7.912], [7.995, 4.206, -7.928], [0.0, 0.0, -6.015], [6.015, 7.088, -6.015], [0.0, 5.671, -6.015], [6.015, 1.418, -6.015], [4.01, 0.0, -6.015], [2.005, 7.088, -6.015], [4.01, 5.671, -6.015], [2.005, 1.418, -6.015], [2.005, 2.835, -4.01], [0.0, 9.924, -4.01], [2.005, 8.506, -4.01], [0.0, 4.253, -4.01], [6.015, 2.835, -4.01], [4.01, 9.924, -4.01], [6.015, 8.506, -4.01], [4.01, 4.253, -4.01], [4.01, 5.671, -2.005], [2.005, 1.418, -2.005], [4.01, 11.341, -2.005], [2.005, 7.088, -2.005], [8.019, 5.671, -2.005], [6.015, 1.418, -2.005], [8.019, 11.341, -2.005], [6.015, 7.088, -2.005], [6.015, 8.506, 0.0], [4.01, 4.253, 0.0], [6.015, 2.835, 0.0], [4.01, 9.924, 0.0], [2.005, 8.506, 0.0], [0.0, 4.253, 0.0], [2.005, 2.835, 0.0], [0.0, 9.924, 0.0], [0.0, 0.0, 2.005], [6.015, 7.088, 2.005], [0.0, 5.671, 2.005], [6.015, 1.418, 2.005], [4.01, 0.0, 2.005], [2.005, 7.088, 2.005], [4.01, 5.671, 2.005], [2.005, 1.418, 2.005], [2.005, 2.835, 4.01], [0.0, 9.924, 4.01], [2.005, 8.506, 4.01], [0.0, 4.253, 4.01], [6.015, 2.835, 4.01], [4.01, 9.924, 4.01], [6.015, 8.506, 4.01], [4.01, 4.253, 4.01], [4.01, 5.671, 6.015], [2.005, 1.418, 6.015], [4.01, 0.0, 6.015], [2.005, 7.088, 6.015], [0.0, 5.671, 6.015], [6.015, 1.418, 6.015], [0.0, 0.0, 6.015], [6.015, 7.088, 6.015], [-0.001, 4.208, 8.009], [0.035, 9.908, 8.008], [3.988, 4.238, 8.025], [3.985, 9.966, 8.056], [5.993, 8.59, 7.944], [5.99, 2.82, 8.026], [2.029, 8.481, 8.021], [2.012, 2.788, 8.058], [7.948, 5.795, 9.833], [4.079, 5.66, 10.008], [5.97, 7.189, 9.908], [7.987, 11.239, 10.051], [4.035, 11.318, 10.13], [6.074, 1.381, 10.038], [1.995, 7.066, 10.076], [1.991, 1.4, 10.147], [1.863, 8.824, 11.768], [4.452, 4.133, 11.975], [7.606, 4.884, 12.055], [7.743, 9.951, 12.156], [5.933, 8.12, 12.156], [2.029, 2.852, 12.14], [6.466, 2.462, 12.186], [3.941, 9.948, 12.281], [6.139, 5.795, 14.072], [0.234, 3.509, 14.072], [3.932, 8.032, 14.152], [3.098, 4.405, 14.148], [7.452, 0.445, 14.198], [4.276, 6.083, 14.938], [0.691, 1.78, 15.09], [6.525, 3.984, 15.222], [7.304, 7.047, 15.201], [2.208, 8.099, 15.268], [5.085, 9.154, 15.227], [1.458, 4.974, 15.184], [5.839, 0.817, 15.269], [3.654, 2.932, 15.296], [-0.026, 10.144, 15.291], [2.882, 11.198, 15.494], [0.419, 8.393, 16.213], [4.095, 1.171, 16.235], [1.139, 11.579, 16.44], [7.827, 5.302, 16.368], [6.153, 10.311, 16.453], [2.717, 6.3, 16.41], [4.85, 4.42, 16.452], [1.77, 3.091, 16.435], [5.51, 7.38, 16.456], [7.029, 2.272, 16.517], [3.39, 9.495, 16.559], [1.548, 9.802, 17.635], [6.812, 8.682, 17.817], [3.762, 7.634, 17.775], [2.438, 1.554, 17.855], [7.37, 0.397, 17.739], [4.589, 11.004, 17.803], [2.991, 4.464, 17.718], [0.228, 3.741, 17.838], [5.218, 2.584, 17.624], [1.011, 6.73, 17.73], [6.186, 5.731, 17.797], [0.542, 1.878, 18.916], [5.809, 1.006, 19.078], [2.804, 11.044, 19.009], [1.462, 5.076, 19.148], [6.414, 3.861, 18.996], [3.689, 2.949, 19.13], [2.142, 8.241, 19.048], [7.364, 7.019, 19.157], [4.282, 5.881, 18.891], [8.061, 10.174, 19.12], [4.96, 9.117, 18.895], [1.218, 11.706, 20.334], [6.157, 10.455, 20.135], [3.427, 9.476, 20.4], [1.809, 3.195, 20.165], [7.08, 2.323, 20.455], [4.005, 1.058, 20.301], [2.722, 6.519, 20.332], [7.637, 5.159, 20.277], [4.884, 4.467, 20.417], [0.436, 8.4, 20.373], [5.482, 7.369, 20.15], [0.3, 3.666, 21.693], [5.207, 2.594, 21.494], [2.424, 1.709, 21.639], [0.844, 6.611, 21.56], [6.104, 5.838, 21.645], [3.031, 4.63, 21.494], [1.582, 9.842, 21.485], [6.684, 8.803, 21.549], [3.946, 7.785, 21.67], [7.408, 0.394, 21.51], [4.646, 10.798, 21.702]]}, "structure_relaxed_in_r2scan": {"lattice_angstrom": [[8.019, 0.0, 0.0], [0.0, 11.341, 0.0], [-3.881, 0.959, 38.686]], "species": ["N", "N", "N", "N", "N", "N", "N", "N", "N", "N", "N", "Ta", "Ta", "Ta", "Ta", "Ta", "Ta", "Ta", "Ta", "Ta", "Ta", "Ta", "N", "N", "N", "N", "N", "N", "N", "N", "N", "N", "N", "Ta", "As", "Ga", "Ga", "As", "Ga", "As", "As", "As", "Ga", "Ga", "As", "Ga", "As", "Ga", "Ga", "Ga", "Ga", "As", "As", "As", "Ga", "As", "Ga", "As", "Ga", "As", "Ga", "As", "Ga", "As", "Ga", "As", "Ga", "As", "Ga", "As", "Ga", "As", "Ga", "As", "Ga", "As", "Ga", "As", "Ga", "As", "Ga", "As", "Ga", "As", "Ga", "As", "Ga", "As", "Ga", "As", "Ga", "As", "Ga", "As", "Ga", "As", "Ga", "As", "Ga", "As", "Ga", "As", "Ga", "As", "Ga", "As", "Ga", "As", "Ga", "As", "As", "As", "As", "As", "Ga", "Ga", "Ga", "Ga", "Ga", "Ga", "As", "Ga", "Ga", "As", "As", "As", "Ga", "As", "As", "As", "Ga", "Ga", "Ga", "As", "Ta", "Ta", "Ta", "Ta", "Ta", "N", "N", "N", "N", "N", "N", "N", "N", "N", "N", "N", "Ta", "Ta", "Ta", "Ta", "Ta", "Ta", "Ta", "Ta", "Ta", "Ta", "Ta", "N", "N", "N", "N", "N", "N", "N", "N", "N", "N", "N", "Ta", "Ta", "Ta", "Ta", "Ta", "Ta", "Ta", "Ta", "Ta", "Ta", "Ta", "N", "N", "N", "N", "N", "N", "N", "N", "N", "N", "N", "Ta", "Ta", "Ta", "Ta", "Ta", "Ta", "Ta", "Ta", "Ta", "Ta", "Ta"], "cartesian_positions_angstrom": [[5.389, 4.338, -15.793], [1.745, 11.571, -15.822], [5.892, 7.15, -15.93], [6.512, 10.255, -15.892], [0.906, 8.141, -15.792], [7.538, 2.245, -15.811], [4.462, 0.927, -15.872], [0.112, 5.14, -15.895], [3.046, 6.303, -15.681], [3.751, 9.123, -15.923], [2.286, 3.074, -15.872], [7.154, 8.6, -14.751], [2.046, 9.724, -14.718], [5.691, 2.411, -14.659], [3.562, 4.428, -14.647], [6.512, 5.6, -14.418], [7.965, 0.38, -14.657], [4.396, 7.404, -14.373], [2.902, 1.505, -14.363], [5.076, 10.787, -14.366], [1.442, 6.609, -14.268], [0.555, 3.492, -14.32], [3.275, 11.0, -13.606], [7.668, 6.926, -13.533], [1.09, 1.754, -13.576], [6.234, 0.69, -13.536], [1.799, 4.835, -13.541], [0.311, 9.992, -13.548], [5.469, 8.932, -13.464], [2.558, 8.001, -13.379], [6.903, 3.777, -13.297], [3.992, 2.739, -13.246], [4.695, 5.779, -13.248], [5.166, 4.049, -12.344], [0.17, 9.864, -11.678], [5.981, 8.839, -11.578], [2.244, 8.561, -11.546], [4.029, 10.039, -10.597], [3.874, 1.092, -10.521], [6.061, 2.078, -10.349], [1.775, 2.175, -10.335], [5.942, 6.943, -10.03], [4.066, 5.196, -10.134], [0.026, 0.485, -10.195], [2.163, 6.816, -9.92], [0.012, 5.859, -9.657], [4.031, 9.752, -8.12], [6.119, 8.456, -8.033], [1.95, 8.45, -8.03], [2.017, 2.827, -8.017], [5.952, 2.846, -8.019], [0.013, 10.049, -8.172], [3.99, 4.236, -7.906], [7.995, 4.203, -7.919], [0.0, 0.0, -6.015], [6.015, 7.088, -6.015], [0.0, 5.671, -6.015], [6.015, 1.418, -6.015], [4.01, 0.0, -6.015], [2.005, 7.088, -6.015], [4.01, 5.671, -6.015], [2.005, 1.418, -6.015], [2.005, 2.835, -4.01], [0.0, 9.924, -4.01], [2.005, 8.506, -4.01], [0.0, 4.253, -4.01], [6.015, 2.835, -4.01], [4.01, 9.924, -4.01], [6.015, 8.506, -4.01], [4.01, 4.253, -4.01], [4.01, 5.671, -2.005], [2.005, 1.418, -2.005], [4.01, 11.341, -2.005], [2.005, 7.088, -2.005], [8.019, 5.671, -2.005], [6.015, 1.418, -2.005], [8.019, 11.341, -2.005], [6.015, 7.088, -2.005], [6.015, 8.506, 0.0], [4.01, 4.253, 0.0], [6.015, 2.835, 0.0], [4.01, 9.924, 0.0], [2.005, 8.506, 0.0], [0.0, 4.253, 0.0], [2.005, 2.835, 0.0], [0.0, 9.924, 0.0], [0.0, 0.0, 2.005], [6.015, 7.088, 2.005], [0.0, 5.671, 2.005], [6.015, 1.418, 2.005], [4.01, 0.0, 2.005], [2.005, 7.088, 2.005], [4.01, 5.671, 2.005], [2.005, 1.418, 2.005], [2.005, 2.835, 4.01], [0.0, 9.924, 4.01], [2.005, 8.506, 4.01], [0.0, 4.253, 4.01], [6.015, 2.835, 4.01], [4.01, 9.924, 4.01], [6.015, 8.506, 4.01], [4.01, 4.253, 4.01], [4.01, 5.671, 6.015], [2.005, 1.418, 6.015], [4.01, 0.0, 6.015], [2.005, 7.088, 6.015], [0.0, 5.671, 6.015], [6.015, 1.418, 6.015], [0.0, 0.0, 6.015], [6.015, 7.088, 6.015], [0.006, 4.235, 8.024], [0.026, 9.908, 8.002], [4.0, 4.235, 8.018], [3.984, 9.967, 8.028], [5.986, 8.577, 7.967], [6.008, 2.819, 8.041], [2.029, 8.492, 8.02], [2.011, 2.8, 8.06], [7.982, 5.872, 9.84], [4.045, 5.677, 9.997], [5.958, 7.2, 9.946], [7.986, 11.21, 10.079], [4.009, 11.236, 10.157], [6.036, 1.345, 10.006], [2.038, 7.145, 10.069], [1.988, 1.378, 10.107], [2.001, 8.616, 12.112], [4.354, 4.166, 11.979], [7.576, 4.906, 12.054], [7.862, 9.907, 12.162], [5.944, 8.176, 12.229], [1.913, 2.821, 12.098], [6.398, 2.47, 12.152], [4.134, 10.074, 12.33], [6.027, 5.798, 14.073], [0.155, 3.508, 14.032], [3.779, 8.004, 14.132], [3.017, 4.378, 14.148], [7.363, 0.409, 14.16], [4.129, 6.089, 14.917], [0.615, 1.7, 15.032], [6.428, 3.934, 15.226], [7.196, 7.066, 15.115], [2.1, 8.055, 15.343], [5.0, 9.184, 15.118], [1.356, 4.918, 15.204], [5.763, 0.832, 15.224], [3.545, 2.856, 15.256], [-0.111, 10.141, 15.295], [2.811, 11.171, 15.498], [0.243, 8.326, 16.191], [4.018, 1.148, 16.234], [1.053, 11.506, 16.451], [7.694, 5.312, 16.326], [6.018, 10.281, 16.371], [2.581, 6.267, 16.437], [4.705, 4.363, 16.373], [1.648, 3.016, 16.397], [5.417, 7.427, 16.451], [6.968, 2.219, 16.456], [3.316, 9.43, 16.505], [1.48, 9.738, 17.634], [6.748, 8.744, 17.768], [3.686, 7.594, 17.762], [2.412, 1.569, 17.81], [7.238, 0.395, 17.622], [4.536, 10.947, 17.82], [2.914, 4.386, 17.618], [0.127, 3.705, 17.812], [5.163, 2.555, 17.621], [0.884, 6.746, 17.745], [6.036, 5.696, 17.728], [0.496, 1.837, 18.904], [5.818, 1.004, 19.07], [2.694, 11.095, 18.964], [1.47, 5.026, 19.053], [6.293, 3.883, 18.976], [3.62, 3.012, 19.108], [2.164, 8.291, 19.085], [7.256, 7.046, 19.138], [4.131, 5.833, 18.893], [7.989, 10.345, 19.051], [4.934, 9.072, 18.962], [1.164, 11.728, 20.387], [6.135, 10.474, 20.208], [3.43, 9.675, 20.39], [1.759, 3.147, 20.174], [7.064, 2.412, 20.403], [3.982, 1.15, 20.21], [2.569, 6.517, 20.311], [7.624, 5.201, 20.184], [4.84, 4.475, 20.457], [0.328, 8.52, 20.226], [5.378, 7.261, 20.115], [0.288, 3.76, 21.661], [5.202, 2.6, 21.477], [2.458, 1.697, 21.67], [0.71, 6.731, 21.514], [6.107, 5.871, 21.608], [2.971, 4.693, 21.506], [1.559, 9.831, 21.439], [6.597, 8.743, 21.5], [3.84, 7.863, 21.525], [7.334, 0.5, 21.529], [4.58, 10.99, 21.708]]}}, {"contact_face": "(100)", "contact_strains_percent": [5.3, -0.7], "area_angstrom2": 91.0, "formula": "As52Ga52N63Ta59", "electron_barrier_eV": 0.84, "hole_barrier_eV": 0.38, "interface_energy_J_per_m2": 0.98, "rough_electron_barriers_at_the_semiconductors_upper_and_lower_faces_from_the_field_in_its_middle_eV": [0.67, 1.01], "k_mesh": [4, 2, 1], "largest_force_eV_per_angstrom": 0.094, "relaxation_settled": true, "thickest_mixed_layer_angstrom": 0.0, "contact_atoms": 122, "contact_atoms_over_3.6_angstrom_from_the_semiconductors": 92, "structure_from_the_learned_potential": {"lattice_angstrom": [[4.01, 5.671, 0.0], [-12.029, 5.671, 0.0], [-5.061, 2.893, 42.389]], "species": ["N", "N", "N", "N", "N", "N", "N", "Ta", "Ta", "Ta", "N", "Ta", "Ta", "N", "Ta", "Ta", "Ta", "Ta", "Ta", "Ta", "N", "N", "N", "N", "Ta", "N", "Ta", "N", "Ta", "N", "Ta", "N", "N", "Ta", "Ga", "As", "Ga", "As", "Ga", "As", "As", "Ga", "As", "As", "As", "As", "Ga", "Ga", "Ga", "Ga", "Ga", "Ga", "Ga", "Ga", "As", "As", "As", "As", "Ga", "As", "Ga", "As", "Ga", "As", "Ga", "As", "Ga", "As", "Ga", "As", "Ga", "As", "Ga", "As", "Ga", "As", "Ga", "As", "Ga", "As", "Ga", "As", "Ga", "As", "Ga", "As", "Ga", "As", "Ga", "As", "Ga", "As", "Ga", "As", "Ga", "As", "Ga", "As", "Ga", "As", "Ga", "As", "Ga", "As", "Ga", "As", "Ga", "As", "Ga", "As", "Ga", "As", "Ga", "As", "As", "As", "As", "As", "Ga", "Ga", "Ga", "Ga", "Ga", "As", "Ga", "Ga", "Ga", "As", "As", "As", "Ga", "Ga", "As", "As", "As", "Ga", "As", "Ga", "N", "Ta", "N", "N", "Ta", "N", "N", "Ta", "Ta", "N", "Ta", "N", "Ta", "N", "N", "Ta", "Ta", "N", "N", "Ta", "Ta", "Ta", "Ta", "Ta", "Ta", "N", "Ta", "Ta", "N", "N", "N", "N", "N", "N", "Ta", "Ta", "Ta", "Ta", "Ta", "Ta", "Ta", "Ta", "Ta", "N", "N", "N", "N", "N", "N", "N", "N", "N", "Ta", "Ta", "Ta", "Ta", "Ta", "Ta", "Ta", "Ta", "Ta", "N", "N", "N", "N", "N", "N", "N", "N", "N", "Ta", "Ta", "Ta", "Ta", "Ta", "Ta", "Ta", "Ta", "Ta", "N", "N", "N", "N", "N", "N", "N", "N", "N"], "cartesian_positions_angstrom": [[-1.752, 7.457, -16.887], [-4.887, 8.037, -16.81], [-5.393, 5.006, -16.791], [1.361, 7.122, -16.821], [-2.324, 4.475, -16.93], [-8.407, 5.277, -16.762], [-11.572, 5.926, -16.748], [-0.894, 2.924, -16.824], [-3.019, 9.225, -16.899], [-6.38, 9.67, -16.796], [-8.082, 8.594, -16.767], [-0.505, 5.735, -16.864], [-4.083, 3.212, -16.864], [1.214, 3.29, -16.615], [-6.758, 6.797, -16.734], [2.352, 5.118, -16.791], [-3.587, 6.248, -16.78], [-9.614, 7.225, -16.664], [-1.916, 7.445, -14.724], [-5.083, 7.942, -14.666], [-3.068, 9.268, -14.775], [-0.772, 2.643, -14.733], [-4.04, 3.048, -14.792], [-9.82, 6.742, -14.642], [-2.407, 1.628, -14.688], [-6.15, 9.689, -14.671], [-8.184, 5.412, -14.607], [-0.498, 5.925, -14.712], [-7.376, 11.208, -14.668], [2.423, 5.385, -14.664], [0.545, 4.287, -14.707], [-6.534, 6.546, -14.514], [-3.592, 6.281, -14.572], [-4.978, 4.858, -14.591], [-2.256, 2.674, -12.127], [-7.85, 10.065, -12.132], [-2.071, 8.361, -12.085], [-7.934, 4.453, -12.067], [-5.842, 8.569, -11.986], [-4.183, 4.31, -12.069], [-0.057, 4.132, -12.071], [-9.923, 8.861, -11.661], [-2.031, 7.037, -10.024], [-5.978, 7.14, -9.999], [-2.051, 1.419, -10.019], [-9.968, 7.108, -10.0], [-0.013, 5.64, -10.078], [-8.026, 11.411, -10.065], [-4.046, 5.649, -10.05], [-7.958, 5.714, -10.002], [-1.999, 8.478, -8.039], [-2.022, 2.83, -8.021], [-6.002, 8.537, -8.008], [-10.019, 8.543, -7.994], [-8.007, 9.963, -8.042], [-4.023, 4.244, -8.024], [-0.015, 4.247, -8.03], [-7.997, 4.262, -8.016], [-8.019, 5.671, -6.015], [-6.015, 7.088, -6.015], [-4.01, 5.671, -6.015], [-2.005, 7.088, -6.015], [0.0, 0.0, -6.015], [-10.024, 7.088, -6.015], [0.0, 5.671, -6.015], [-2.005, 1.418, -6.015], [-6.015, 8.506, -4.01], [-8.019, 4.253, -4.01], [-6.015, 2.835, -4.01], [-4.01, 4.253, -4.01], [2.005, 2.835, -4.01], [-8.019, 9.924, -4.01], [-2.005, 2.835, -4.01], [0.0, 4.253, -4.01], [-8.019, 5.671, -2.005], [-6.015, 7.088, -2.005], [-4.01, 5.671, -2.005], [-2.005, 7.088, -2.005], [-12.029, 5.671, -2.005], [-10.024, 7.088, -2.005], [0.0, 5.671, -2.005], [-2.005, 1.418, -2.005], [-6.015, 8.506, 0.0], [-8.019, 4.253, 0.0], [-6.015, 2.835, 0.0], [-4.01, 4.253, 0.0], [2.005, 2.835, 0.0], [-8.019, 9.924, 0.0], [-2.005, 2.835, 0.0], [0.0, 4.253, 0.0], [-8.019, 5.671, 2.005], [-6.015, 7.088, 2.005], [-4.01, 5.671, 2.005], [-2.005, 7.088, 2.005], [0.0, 0.0, 2.005], [-10.024, 7.088, 2.005], [0.0, 5.671, 2.005], [-2.005, 1.418, 2.005], [-6.015, 8.506, 4.01], [-8.019, 4.253, 4.01], [-6.015, 2.835, 4.01], [-4.01, 4.253, 4.01], [-10.024, 8.506, 4.01], [-8.019, 9.924, 4.01], [-2.005, 2.835, 4.01], [0.0, 4.253, 4.01], [-8.019, 5.671, 6.015], [-6.015, 7.088, 6.015], [-4.01, 5.671, 6.015], [-2.005, 7.088, 6.015], [0.0, 0.0, 6.015], [-10.024, 7.088, 6.015], [0.0, 5.671, 6.015], [-2.005, 1.418, 6.015], [0.023, 4.265, 8.025], [-4.02, 4.208, 8.027], [-8.009, 9.963, 8.062], [-8.049, 4.289, 8.06], [-2.05, 8.514, 7.977], [-6.032, 8.533, 7.972], [-10.005, 8.52, 8.027], [-1.969, 2.824, 8.03], [0.069, 5.683, 10.038], [-2.042, 6.94, 9.877], [-4.06, 5.564, 10.075], [-7.957, 11.419, 10.085], [-8.125, 5.757, 10.072], [-6.032, 7.006, 9.942], [-1.958, 1.452, 10.045], [-10.04, 7.252, 10.127], [-1.998, 8.683, 11.449], [-6.036, 8.765, 11.535], [-0.082, 4.568, 12.146], [-7.985, 4.224, 12.05], [-4.031, 4.13, 12.118], [-1.854, 2.8, 12.101], [-7.923, 10.052, 12.169], [1.901, 3.0, 12.231], [-9.123, 6.046, 14.606], [-0.694, 5.333, 14.798], [-0.132, 0.935, 14.718], [-6.064, 5.556, 14.697], [-4.818, 4.035, 14.761], [0.638, 6.979, 14.778], [-5.676, 8.665, 14.714], [-7.104, 10.494, 14.776], [-1.706, 2.292, 14.805], [-2.359, 8.486, 14.796], [-8.029, 4.229, 14.764], [0.338, 3.713, 14.909], [-10.273, 7.813, 14.831], [-8.566, 9.033, 14.889], [-2.592, 4.326, 14.831], [-7.182, 7.277, 14.915], [-2.578, 8.043, 16.749], [-4.074, 6.617, 16.892], [-1.356, 6.358, 16.704], [-9.198, 5.989, 16.841], [-2.574, 4.591, 16.899], [-0.094, 0.79, 16.939], [-5.862, 5.618, 16.894], [-5.392, 8.44, 16.897], [0.724, 6.75, 16.907], [2.085, 5.228, 16.945], [0.315, 3.92, 17.005], [-8.677, 9.291, 16.97], [-4.652, 3.701, 16.854], [-7.779, 4.306, 16.904], [-1.538, 2.574, 16.929], [-6.784, 10.264, 16.928], [-10.355, 7.853, 16.988], [-7.381, 7.319, 16.954], [-4.494, 3.41, 19.012], [-1.017, 5.834, 18.899], [-1.635, 2.955, 19.092], [-7.684, 3.944, 19.05], [-4.208, 6.751, 19.124], [-6.939, 10.505, 19.096], [-7.105, 7.149, 19.076], [2.197, 5.219, 19.148], [-10.404, 7.625, 19.133], [0.352, 3.979, 19.218], [-0.383, 1.155, 19.109], [-8.591, 8.942, 19.106], [-2.97, 4.925, 19.12], [0.743, 7.132, 19.095], [-5.884, 5.219, 19.08], [-2.252, 7.807, 19.035], [-8.932, 5.887, 19.046], [-5.647, 8.724, 19.048], [-2.502, 7.94, 21.221], [-2.775, 4.58, 21.292], [0.646, 7.391, 21.266], [-5.39, 8.36, 21.206], [-5.961, 5.518, 21.25], [-8.667, 9.306, 21.238], [-9.222, 6.05, 21.224], [0.098, 4.145, 21.322], [-0.112, 0.818, 21.233], [-1.404, 2.62, 21.264], [1.887, 5.458, 21.296], [-10.467, 8.012, 21.269], [-4.753, 3.578, 21.242], [-1.118, 6.094, 21.158], [-7.759, 4.228, 21.224], [-4.019, 6.415, 21.362], [-6.673, 10.139, 21.203], [-7.425, 7.344, 21.174], [-4.208, 6.697, 23.58], [-4.478, 3.297, 23.483], [-1.025, 5.715, 23.399], [-7.108, 7.164, 23.308], [-7.653, 3.933, 23.42], [-10.359, 7.657, 23.41], [-6.906, 10.53, 23.328], [-1.597, 2.9, 23.443], [2.238, 5.199, 23.412], [0.768, 7.051, 23.414], [0.431, 3.914, 23.468], [-0.322, 1.119, 23.348], [-2.247, 7.706, 23.406], [-2.979, 4.836, 23.474], [-5.607, 8.701, 23.322], [-5.858, 5.2, 23.442], [-8.553, 8.961, 23.387], [-8.89, 5.86, 23.347]]}, "structure_relaxed_in_r2scan": {"lattice_angstrom": [[4.01, 5.671, 0.0], [-12.029, 5.671, 0.0], [-4.951, 2.738, 42.314]], "species": ["N", "N", "N", "N", "N", "N", "N", "Ta", "Ta", "Ta", "N", "Ta", "Ta", "N", "Ta", "Ta", "Ta", "Ta", "Ta", "Ta", "N", "N", "N", "N", "Ta", "N", "Ta", "N", "Ta", "N", "Ta", "N", "N", "Ta", "Ga", "As", "Ga", "As", "Ga", "As", "As", "Ga", "As", "As", "As", "As", "Ga", "Ga", "Ga", "Ga", "Ga", "Ga", "Ga", "Ga", "As", "As", "As", "As", "Ga", "As", "Ga", "As", "Ga", "As", "Ga", "As", "Ga", "As", "Ga", "As", "Ga", "As", "Ga", "As", "Ga", "As", "Ga", "As", "Ga", "As", "Ga", "As", "Ga", "As", "Ga", "As", "Ga", "As", "Ga", "As", "Ga", "As", "Ga", "As", "Ga", "As", "Ga", "As", "Ga", "As", "Ga", "As", "Ga", "As", "Ga", "As", "Ga", "As", "Ga", "As", "Ga", "As", "Ga", "As", "As", "As", "As", "As", "Ga", "Ga", "Ga", "Ga", "Ga", "As", "Ga", "Ga", "Ga", "As", "As", "As", "Ga", "Ga", "As", "As", "As", "Ga", "As", "Ga", "N", "Ta", "N", "N", "Ta", "N", "N", "Ta", "Ta", "N", "Ta", "N", "Ta", "N", "N", "Ta", "Ta", "N", "N", "Ta", "Ta", "Ta", "Ta", "Ta", "Ta", "N", "Ta", "Ta", "N", "N", "N", "N", "N", "N", "Ta", "Ta", "Ta", "Ta", "Ta", "Ta", "Ta", "Ta", "Ta", "N", "N", "N", "N", "N", "N", "N", "N", "N", "Ta", "Ta", "Ta", "Ta", "Ta", "Ta", "Ta", "Ta", "Ta", "N", "N", "N", "N", "N", "N", "N", "N", "N", "Ta", "Ta", "Ta", "Ta", "Ta", "Ta", "Ta", "Ta", "Ta", "N", "N", "N", "N", "N", "N", "N", "N", "N"], "cartesian_positions_angstrom": [[-1.825, 7.423, -16.848], [-4.863, 7.997, -16.835], [-5.48, 5.031, -16.854], [1.341, 7.0, -16.885], [-2.333, 4.403, -16.919], [-8.472, 5.287, -16.733], [-11.615, 5.937, -16.726], [-0.959, 2.872, -16.83], [-3.011, 9.261, -16.886], [-6.394, 9.664, -16.769], [-8.153, 8.653, -16.742], [-0.51, 5.688, -16.894], [-4.154, 3.23, -16.837], [1.124, 3.28, -16.64], [-6.826, 6.834, -16.747], [2.28, 5.039, -16.769], [-3.604, 6.076, -16.747], [-9.644, 7.232, -16.73], [-1.925, 7.318, -14.676], [-5.186, 8.013, -14.706], [-3.164, 9.237, -14.826], [-0.857, 2.575, -14.732], [-4.105, 2.972, -14.743], [-9.853, 6.766, -14.587], [-2.513, 1.624, -14.618], [-6.187, 9.733, -14.624], [-8.231, 5.477, -14.592], [-0.533, 5.894, -14.693], [-7.411, 11.26, -14.625], [2.342, 5.34, -14.712], [0.473, 4.217, -14.726], [-6.537, 6.514, -14.54], [-3.658, 6.332, -14.541], [-4.951, 4.814, -14.591], [-2.223, 2.611, -12.108], [-7.904, 10.084, -12.125], [-2.035, 8.384, -12.11], [-7.944, 4.425, -12.059], [-5.911, 8.624, -11.948], [-4.131, 4.287, -12.062], [-0.074, 4.091, -12.083], [-9.947, 8.834, -11.635], [-2.027, 7.05, -10.039], [-5.986, 7.137, -10.007], [-2.06, 1.41, -9.982], [-9.97, 7.091, -9.968], [-0.015, 5.626, -10.086], [-8.036, 11.416, -10.032], [-4.039, 5.654, -10.068], [-7.962, 5.7, -9.988], [-1.985, 8.469, -8.042], [-2.033, 2.836, -8.007], [-6.004, 8.537, -8.003], [-10.028, 8.547, -7.981], [-8.007, 9.955, -8.035], [-4.027, 4.261, -8.031], [-0.022, 4.249, -8.034], [-7.989, 4.249, -8.014], [-8.019, 5.671, -6.015], [-6.015, 7.088, -6.015], [-4.01, 5.671, -6.015], [-2.005, 7.088, -6.015], [0.0, 0.0, -6.015], [-10.024, 7.088, -6.015], [0.0, 5.671, -6.015], [-2.005, 1.418, -6.015], [-6.015, 8.506, -4.01], [-8.019, 4.253, -4.01], [-6.015, 2.835, -4.01], [-4.01, 4.253, -4.01], [2.005, 2.835, -4.01], [-8.019, 9.924, -4.01], [-2.005, 2.835, -4.01], [0.0, 4.253, -4.01], [-8.019, 5.671, -2.005], [-6.015, 7.088, -2.005], [-4.01, 5.671, -2.005], [-2.005, 7.088, -2.005], [-12.029, 5.671, -2.005], [-10.024, 7.088, -2.005], [0.0, 5.671, -2.005], [-2.005, 1.418, -2.005], [-6.015, 8.506, 0.0], [-8.019, 4.253, 0.0], [-6.015, 2.835, 0.0], [-4.01, 4.253, 0.0], [2.005, 2.835, 0.0], [-8.019, 9.924, 0.0], [-2.005, 2.835, 0.0], [0.0, 4.253, 0.0], [-8.019, 5.671, 2.005], [-6.015, 7.088, 2.005], [-4.01, 5.671, 2.005], [-2.005, 7.088, 2.005], [0.0, 0.0, 2.005], [-10.024, 7.088, 2.005], [0.0, 5.671, 2.005], [-2.005, 1.418, 2.005], [-6.015, 8.506, 4.01], [-8.019, 4.253, 4.01], [-6.015, 2.835, 4.01], [-4.01, 4.253, 4.01], [-10.024, 8.506, 4.01], [-8.019, 9.924, 4.01], [-2.005, 2.835, 4.01], [0.0, 4.253, 4.01], [-8.019, 5.671, 6.015], [-6.015, 7.088, 6.015], [-4.01, 5.671, 6.015], [-2.005, 7.088, 6.015], [0.0, 0.0, 6.015], [-10.024, 7.088, 6.015], [0.0, 5.671, 6.015], [-2.005, 1.418, 6.015], [0.027, 4.259, 8.015], [-4.018, 4.204, 8.025], [-8.01, 9.964, 8.063], [-8.047, 4.288, 8.055], [-2.052, 8.515, 7.978], [-6.035, 8.534, 7.972], [-10.003, 8.51, 8.026], [-1.964, 2.822, 8.027], [0.084, 5.691, 10.01], [-2.035, 6.918, 9.859], [-4.071, 5.57, 10.058], [-7.946, 11.394, 10.1], [-8.127, 5.76, 10.048], [-6.038, 7.01, 9.938], [-1.944, 1.45, 10.038], [-10.043, 7.25, 10.125], [-2.016, 8.644, 11.448], [-6.043, 8.768, 11.537], [-0.078, 4.527, 12.083], [-7.987, 4.21, 12.022], [-4.042, 4.121, 12.086], [-1.879, 2.798, 12.092], [-7.944, 10.028, 12.195], [1.924, 2.938, 12.288], [-9.095, 5.877, 14.639], [-0.65, 5.309, 14.639], [-0.12, 0.916, 14.692], [-6.076, 5.406, 14.69], [-4.819, 3.892, 14.671], [0.688, 6.938, 14.711], [-5.626, 8.502, 14.694], [-7.083, 10.471, 14.812], [-1.648, 2.229, 14.711], [-2.311, 8.309, 14.769], [-8.009, 4.071, 14.758], [0.315, 3.692, 14.911], [-10.244, 7.647, 14.868], [-8.499, 8.906, 14.946], [-2.57, 4.275, 14.802], [-7.179, 7.159, 14.908], [-2.548, 7.798, 16.774], [-3.979, 6.352, 16.792], [-1.151, 6.013, 16.684], [-9.244, 5.865, 16.874], [-2.62, 4.512, 16.848], [-0.136, 0.82, 16.949], [-5.794, 5.374, 16.891], [-5.319, 8.205, 16.83], [0.732, 6.91, 16.901], [2.004, 5.255, 17.002], [0.164, 4.096, 16.974], [-8.649, 9.393, 16.927], [-4.539, 3.392, 16.837], [-7.705, 4.102, 16.88], [-1.482, 2.573, 16.919], [-6.584, 9.893, 16.896], [-10.376, 7.908, 16.969], [-7.277, 7.069, 16.913], [-4.362, 3.253, 19.072], [-1.007, 5.796, 18.907], [-1.602, 2.887, 19.139], [-7.648, 3.707, 19.002], [-4.141, 6.55, 19.094], [-6.832, 10.328, 19.014], [-6.99, 7.012, 19.01], [2.284, 5.197, 19.181], [-10.362, 7.476, 19.064], [0.381, 3.976, 19.144], [-0.382, 1.184, 19.076], [-8.57, 8.884, 18.99], [-2.93, 4.842, 19.084], [0.83, 6.99, 19.093], [-5.871, 5.069, 19.075], [-2.188, 7.684, 19.001], [-8.874, 5.75, 19.009], [-5.593, 8.597, 19.018], [-2.482, 7.806, 21.226], [-2.725, 4.505, 21.268], [0.719, 7.308, 21.23], [-5.353, 8.238, 21.202], [-5.889, 5.399, 21.25], [-8.587, 9.222, 21.104], [-9.193, 5.895, 21.147], [0.106, 4.016, 21.268], [-0.056, 0.739, 21.175], [-1.296, 2.435, 21.26], [1.96, 5.307, 21.28], [-10.367, 7.884, 21.173], [-4.697, 3.443, 21.242], [-1.044, 5.972, 21.122], [-7.713, 4.09, 21.109], [-3.924, 6.22, 21.287], [-6.571, 9.936, 21.14], [-7.367, 7.188, 21.073], [-4.16, 6.545, 23.46], [-4.365, 3.202, 23.429], [-0.983, 5.582, 23.33], [-7.054, 7.044, 23.194], [-7.657, 3.746, 23.243], [-10.312, 7.521, 23.285], [-6.898, 10.39, 23.255], [-1.567, 2.728, 23.404], [2.329, 5.11, 23.335], [0.806, 6.913, 23.374], [0.476, 3.802, 23.393], [-0.279, 1.06, 23.308], [-2.184, 7.602, 23.388], [-2.969, 4.81, 23.429], [-5.667, 8.675, 23.293], [-5.842, 5.048, 23.401], [-8.548, 8.867, 23.295], [-8.881, 5.736, 23.293]]}}], "notes_on_the_results": {"notes": ["the relaxation of cell 1 stopped before it had settled, so those values aren't a fully relaxed interface's", "at this strain the contact's ideal crystal is unstable, and distorts in the cell as it does in the bulk; the interface energy is rough, since a thin film needn't distort just as that bulk does, and each 0.03 eV an atom between them is worth about 0.3 J/m², or 27% of the interface energy", "the search could add or remove atoms at the chemical potentials given, as if from a reservoir, and the interface energy includes what that gained; had the two crystals been their only source, with pure elements left over, the same cells would give 1.57 J/m², or less if those elements reacted in turn", "the calculated gap is 0.2 to 0.4 eV narrower than the measured one"]}, "run_times": ["structure search with the learned potential PET-MAD, 8 runs (102 to 271 atoms): 648 to 989 s each on 16 vCPUs (AMD EPYC, Intel Xeon).", "r²SCAN relaxation in our DFT code, 2 runs (172 to 205 atoms): 1,441 to 1,591 s each on 16 vCPUs (AMD EPYC).", "r²SCAN single point in our DFT code (172 atoms): 263 s on 60 vCPUs (AMD EPYC).", "r²SCAN relaxation in our DFT code, 2 runs (226 to 271 atoms): 1,034 to 1,429 s each on 60 vCPUs (AMD EPYC).", "r²SCAN single point in our DFT code, 3 runs (205 to 271 atoms): 121 to 409 s each on 60 vCPUs (AMD EPYC).", "r²SCAN single points of the bulk references in our DFT code (2 atoms): 4 s on 16 vCPUs (AMD EPYC).", "relaxation of the strained bulk contact with the learned potential PET-MAD, 4 runs (2 atoms): 12 to 16 s each on 4 vCPUs (AMD EPYC).", "relaxations of a shaken bulk supercell with the learned potential PET-MAD, 4 runs (64 to 96 atoms): 57 to 70 s each on 16 vCPUs (AMD EPYC).", "r²SCAN relaxation of a bulk supercell of the contact in our DFT code, 4 runs (64 to 96 atoms): 144 to 659 s each on 16 vCPUs (AMD EPYC, Intel Xeon).", "r²SCAN single point of a bulk supercell of the contact in our DFT code, 8 runs (64 to 96 atoms): 27 to 504 s each on 16 vCPUs (AMD EPYC, Intel Xeon)."]}